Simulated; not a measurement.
{"formula": "Ba2SrMg9", "space_group": "R-3m", "property": "Bader charges", "method": {"name": "r²SCAN, with Bader's analysis of the density", "program": "our DFT code", "known_error": "In our tests on over 100 crystals, our DFT code's and VASP's mean charges of an element differed by 0.01 e in the median, and by about 0.3 e at most, in perchlorates, where our DFT code's match a calculation with all the electrons."}, "notes": ["Sites are numbered by element in the order of the structure's list, and are given only where an element's atoms differ by 0.05 e or more.", "A Bader charge is not an oxidation state: in a salt it's usually smaller, and in an alloy it also counts how the atoms share the space.", "Our own script averages the atoms' charges, and gives any maximum of the density on a bond between two like atoms of a non-metal or metalloid to those atoms.", "Electrons between the atoms, as in an electride, count as an atom's unless the density has a maximum there."], "structure": {"cell": {"a": 6.441, "c": 31.111}, "sites": [["Ba", "6c", 0, 0, 0.1435], ["Sr", "3a", 0, 0, 0], ["Mg", "3b", 0, 0, 0.5], ["Mg", "6c", 0, 0, 0.3337], ["Mg", "18h", 0.1669, 0.8331, 0.2532]], "relaxed_in": "r²SCAN", "starting_structure": "a calculated one from the Alexandria database"}, "values": {"mean_charges_e": {"Ba": 0.93, "Sr": 1.3, "Mg": -0.35}, "charges_of_unlike_sites_e": {"Mg1": -0.29, "Mg2": -0.89, "Mg3": -0.18}, "mean_basin_volumes_Å3": {"Ba": 33.4, "Sr": 25.1, "Mg": 31.2}}, "ground_state": {"method": "r²SCAN", "program": "our DFT code", "energy_above_hull_meV_per_atom": 31, "magnetic_order": "none"}, "run_times": {"this_property": ["Our DFT code, r²SCAN single point with Bader charges (12 atoms, 256 k-points): 27 s on 4 vCPUs (AMD EPYC)."]}}